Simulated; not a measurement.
{"formula": "Ce3PdPt2InSn2", "space_group": "Amm2", "property": "Bader charges", "method": {"name": "r²SCAN, with Bader's analysis of the density", "program": "our DFT code", "known_error": "In our tests on over 100 crystals, our DFT code's and VASP's mean charges of an element differed by 0.01 e in the median, and by about 0.3 e at most, in perchlorates, where our DFT code's match a calculation with all the electrons."}, "notes": ["A Bader charge is not an oxidation state: in a salt it's usually smaller, and in an alloy it also counts how the atoms share the space.", "Our own script averages the atoms' charges, and gives any maximum of the density on a bond between two like atoms of a non-metal or metalloid to those atoms.", "Electrons between the atoms, as in an electride, count as an atom's unless the density has a maximum there.", "The values leave out spin–orbit coupling.", "The remaining notes are on the crystal's structure and ground state.", "r²SCAN leaves the 4f electron of trivalent Ce at the Fermi level, which can make an insulator a metal. A partly filled 4f shell has several states in r²SCAN, and a calculation can end in one that is up to 0.1 eV per atom above the lowest.", "r²SCAN can give a metal moments that are too large, or that the real one lacks, and can choose the wrong order."], "caution": "The crystal's structure or ground state is in some doubt; see the notes after the results.", "values": {"mean_charges_e": {"Ce": 1.48, "Pd": -1.03, "Pt": -1.58, "In": 0.02, "Sn": -0.14}, "mean_basin_volumes_Å3": {"Ce": 20.8, "Pd": 21.6, "Pt": 27.2, "In": 22.1, "Sn": 24.0}}, "structure": {"cell": {"a": 4.16, "b": 13.19, "c": 7.601}, "sites": [["Ce", "2a", 0, 0, 0], ["Ce", "4d", 0, 0.2088, 0.3709], ["Pd", "2a", 0, 0, 0.5875], ["Pt", "4e", 0.5, 0.166, 0.0809], ["In", "2b", 0.5, 0, 0.3336], ["Sn", "4e", 0.5, 0.1243, 0.7031]], "relaxed_in": "r²SCAN", "starting_structure": "a calculated one from the Open Quantum Materials Database"}, "ground_state": {"method": "r²SCAN", "program": "our DFT code", "energy_above_hull_meV_per_atom": 0, "magnetic_order": "antiferromagnetic", "kind_of_order_is_decided_in_this_method": false}, "notes_on_the_results": {"notes": ["The remaining notes are on the crystal's structure and ground state.", "The magnetic order is undecided, since the lowest states are too close to rank with confidence."]}, "run_times": {"this_property": ["Our DFT code, r²SCAN single point with Bader charges (18 atoms, 240 k-points, spin-polarised): 2.7 min on 16 vCPUs (AMD EPYC)."]}}